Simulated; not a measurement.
{"formula": "Sr2Pt5Si4", "space_group": "Fmmm", "property": "relaxed structure and formation energy", "method": {"name": "r²SCAN", "program": "our DFT code", "known_error": "On alloys and other crystals with few anions or none in our tests, it missed measured formation enthalpies by 0.05 eV per atom and volumes by 1.5% on average. Its competing phases and elements may have used any of our builds. Put on one zero, their energies agreed within 0.13 meV per atom in nine of ten, but about one magnetic run in fifty ended in another state."}, "notes": ["A learned potential took the relaxation's first steps, and DFT finished it. No distortion of lower symmetry was looked for, except any that an order of spins or orbitals brings, so the crystal may be unstable against one.", "The values with spin–orbit coupling rest on a further run, with no atom moved. All the others leave it out. In our tests on six compounds, our DFT code and VASP differed by 0.01 eV per atom on average in the coupling's effect on the formation energy.", "The hull is built from a list of measured and predicted phases of these elements, in the same method. Most of those were relaxed by a learned potential and then loosely by DFT, which in a few left the potential's cell as it was.", "In our tests the cohesive energies of 22 transition metals missed by 0.4 eV per atom on average, and a compound carries its elements' errors in proportion.", "The states at the Fermi level are averaged over about 0.1 eV.", "A label such as Pt1 counts that element's sites, in the structure's order.", "The formation energy is relative to fcc Sr (ferromagnetic in r²SCAN, unlike the real metal; the moments lower that metal by about 8 meV per Sr atom), fcc Pt and diamond Si.", "Our list of phases has no other structure of this formula, so none was compared."], "structure": {"cell": {"a": 5.552, "b": 10.367, "c": 14.502}, "sites": [["Sr", "8i", 0, 0, 0.3649], ["Pt", "4a", 0, 0, 0], ["Pt", "8e", 0.25, 0.25, 0], ["Pt", "8f", 0.25, 0.25, 0.25], ["Si", "16m", 0, 0.1637, 0.1256]], "relaxed_in": "r²SCAN", "before_relaxation": {"source": "a calculated one from the Alexandria database", "space_group": "Fmmm", "cell": {"a": 5.605, "b": 10.52, "c": 14.438}, "sites": [["Sr", "8i", 0, 0, 0.3646], ["Pt", "4a", 0, 0, 0], ["Pt", "8e", 0.25, 0.25, 0], ["Pt", "8f", 0.25, 0.25, 0.25], ["Si", "16m", 0, 0.1606, 0.1262]]}}, "values": {"formation_energy_eV_per_atom": -0.881, "energy_above_hull_meV_per_atom": 99, "cohesive_energy_eV_per_atom": 5.49, "band_gap_eV": 0.0, "states_at_fermi_level_per_eV_per_atom": 0.44, "unenhanced_sommerfeld_coefficient_mJ_per_K2_per_mol_of_atoms": 1.04, "density_g_per_cm3": 10.05, "volume_Å3_per_atom": 18.97, "magnetic_order": "none", "formation_energy_with_spin_orbit_eV_per_atom": -0.859, "band_gap_with_spin_orbit_eV": 0.0, "states_at_fermi_level_with_spin_orbit_per_eV_per_atom": 0.44, "dimensions_of_bonding": 3, "is_polar": false, "nearest_neighbours_Å": {"Pt–Si": 2.45, "Sr–Si": 3.26}, "neighbours": {"Sr": "8 Si (4 at 3.26, 2 at 3.49 and 2 at 3.86 Å), 10 Pt (4 at 3.38, 2 at 3.40 and 4 at 3.53 Å) and 1 Sr at 3.92 Å", "Pt1": "4 Si at 2.49 Å, 4 Pt at 2.94 Å and 4 Sr at 3.40 Å", "Pt2": "4 Si at 2.46 Å, 4 Pt (2 at 2.78 and 2 at 2.94 Å) and 4 Sr at 3.53 Å", "Pt3": "4 Si at 2.45 Å, 2 Pt at 2.78 Å and 4 Sr at 3.38 Å", "Si": "5 Pt (2 at 2.45, 2 at 2.46 and 1 at 2.49 Å), 4 Sr (2 at 3.26, 1 at 3.49 and 1 at 3.86 Å) and 4 Si (2 at 3.30, 1 at 3.39 and 1 at 3.64 Å)"}, "lowest_mixture_of_other_formulas": [{"formula": "SrPt2Si2", "space_group": "C2/c", "share_of_atoms": 0.606, "formation_energy_eV_per_atom": -1.004, "structure_is_from": "our own calculations"}, {"formula": "Sr2Pt7Si4", "space_group": "Pnma", "share_of_atoms": 0.394, "formation_energy_eV_per_atom": -0.942, "structure_is_by_analogy": true}], "energy_above_that_mixture_meV_per_atom": 99}, "notes_on_the_results": {"notes": ["No lower state came from starting with parallel spins."]}, "run_times": {"relaxation_and_ground_state": ["The learned potential PET-MAD, first guess at the structure, which DFT may not use (11 atoms): 12 s on 4 vCPUs (AMD EPYC).", "Our DFT code, r²SCAN single point, 4 runs (11 atoms): from 9 s (160 k-points, light settings) to 16 s (160 k-points, spin-polarised, light settings) on 4 vCPUs (AMD EPYC), summing to 51 s.", "Our DFT code, r²SCAN single point (11 atoms, 480 k-points): 10 s on 16 vCPUs (AMD EPYC).", "Our DFT code, r²SCAN relaxation (11 atoms, 240 k-points, 5 steps): 11 s on 16 vCPUs (AMD EPYC).", "Our DFT code, r²SCAN single point with band energies (11 atoms, 240 k-points, bands at 195 k-points): 15 s on 16 vCPUs (AMD EPYC).", "Our DFT code, r²SCAN single point with density of states (11 atoms, 96 k-points, 768-point k-mesh for the density of states): 15 s on 16 vCPUs (AMD EPYC).", "Our DFT code, r²SCAN+SOC single point with density of states (11 atoms, 96 k-points, 768-point k-mesh for the density of states): 29 s on 16 vCPUs (AMD EPYC).", "Together these used 26 vCPU-minutes."]}}